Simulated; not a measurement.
{"formula": "Mn2CoSb", "space_group": "Imm2", "property": "electric field gradients and quadrupole couplings", "method": {"name": "r²SCAN", "program": "dft", "known_error": "In our tests on 74 crystals, none a known magnet or with a U, 83 quadrupole couplings lay typically 10% from the measured ones, but small ones can be far off, and in four salts with nearly degenerate d orbitals Fe's Mössbauer splittings were mostly 1.6 to 3 times too large."}, "notes": ["The gradients are for atoms at rest. Vzz is the tensor's principal value of largest size. A coupling is the size of eQVzz/h, for the isotope's tabulated quadrupole moment Q (Stone, IAEA, INDC(NDS)-0833, 2021). A site's number counts its element's sites in the structure's order.", "Spin–orbit coupling is left out, which can move the gradients at and beside Sb. In our tests it moved some heavy elements' by next to nothing, and Bi's in Bi₂Se₃ by over half.", "The gradients are those of the magnetic state, whose order, uneven filling of the orbitals or slight distortion can give a site a gradient or an asymmetry that the structure's symmetry forbids. Where it makes a site's atoms differ, the largest is given. An NQR line leaves out the hyperfine field of that order, which would split it.", "The remaining notes are on the crystal's structure and ground state.", "r²SCAN puts the magnetic metals Cr, Fe and Co too low in energy beside many of their compounds, so one that has been made can seem unstable, most of all where that element is among its competing phases.", "r²SCAN can give a metal moments that are too large, or that the real one lacks, and can choose the wrong order.", "r²SCAN's large moments on Mn made several metals' volumes over 5% too large in our tests."], "caution": "Some of these results are doubtful; see the notes after them.", "structure": {"cell": {"a": 3.857, "b": 3.98, "c": 7.893}, "sites": [["Mn", "2a", 0, 0, 0], ["Mn", "2b", 0, 0.5, 0.2524], ["Co", "2a", 0, 0, 0.5149], ["Sb", "2b", 0, 0.5, 0.7556]], "relaxed_in": "r²SCAN", "starting_structure": "a calculated one from the Materials Project"}, "values": {"sites": {"Mn1": {"Vzz_1e21_V_per_m2": -1.19, "asymmetry": 0.62, "isotope": "55Mn", "quadrupole_coupling_size_MHz": 9.52, "highest_NQR_line_MHz": 2.68}, "Mn2": {"Vzz_1e21_V_per_m2": -3.52, "asymmetry": 0.81, "isotope": "55Mn", "quadrupole_coupling_size_MHz": 28.1, "highest_NQR_line_MHz": 7.67}, "Co": {"Vzz_1e21_V_per_m2": 1.8, "asymmetry": 0.16, "isotope": "59Co", "quadrupole_coupling_size_MHz": 18.3, "highest_NQR_line_MHz": 3.91}, "Sb": {"Vzz_1e21_V_per_m2": 10.4, "asymmetry": 0.08, "Vzz_axis": "along c", "isotope": "121Sb", "quadrupole_coupling_size_MHz": 137, "highest_NQR_line_MHz": 41.0}}}, "ground_state": {"method": "r²SCAN", "program": "dft", "energy_above_hull_meV_per_atom": 215, "magnetic_order": "antiferromagnetic"}, "notes_on_the_results": {"notes": ["By Löwdin's projections, Sb's p orbital along the axis of Vzz holds 1.30 electrons, and the two across it 1.37 each on average. These counts move charge from anions to cations, so they compare only between sites with like neighbours, and to about 0.03 electron. In our tests an imbalance of under 0.2 electron followed the gradient poorly.", "At Mn1, Mn2 and Co, a coarser mesh of k-points may change the gradient by up to a quarter, or by 0.04 × 10²¹ V/m² where it is small.", "Where the asymmetry is near 1, Vzz's sign and axis say little.", "The remaining notes are on the crystal's structure and ground state.", "The crystal's relaxation began in space group F-43m with 4 atoms in the primitive cell, and didn't keep that symmetry.", "Against the structure on which the magnetic orders were first compared, the lowest one's relaxation strains the crystal by up to 23.7% and shifts atoms by up to 0.06 Å."]}, "run_times": {"this_property": ["r²SCAN single point with electric field gradients, 2 runs (8 atoms, spin-polarised): 53 s (1,568 k-points) and 1.7 min (3,150 k-points) on 16 vCPUs (AMD EPYC).", "r²SCAN single point (8 atoms, 770 k-points, spin-polarised): 40 s on 16 vCPUs (AMD EPYC).", "Together these used 52 vCPU-minutes."]}}